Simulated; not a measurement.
{"formula": "Ti2Ni9Pd", "space_group": "P4/mmm", "property": "Bader charges", "method": {"name": "r²SCAN, with Bader's analysis of the density", "program": "our DFT code", "known_error": "In our tests on over 100 crystals, our DFT code's and VASP's mean charges of an element differed by 0.01 e in the median, and by about 0.3 e at most, in perchlorates, where our DFT code's match a calculation with all the electrons."}, "notes": ["Sites are numbered by element in the order of the structure's list, and are given only where an element's atoms differ by 0.05 e or more.", "A Bader charge is not an oxidation state: in a salt it's usually smaller, and in an alloy it also counts how the atoms share the space.", "Our own script averages the atoms' charges, and gives any maximum of the density on a bond between two like atoms of a non-metal or metalloid to those atoms.", "Electrons between the atoms, as in an electride, count as an atom's unless the density has a maximum there.", "The remaining notes are on the crystal's structure and ground state.", "r²SCAN can give a metal moments that are too large, or that the real one lacks, and can choose the wrong order."], "caution": "The crystal's structure or ground state is in some doubt; see the notes after the results.", "structure": {"cell": {"a": 3.583, "c": 10.754}, "sites": [["Ti", "2g", 0, 0, 0.3323], ["Ni", "1c", 0.5, 0.5, 0], ["Ni", "2e", 0, 0.5, 0.5], ["Ni", "2h", 0.5, 0.5, 0.3364], ["Ni", "4i", 0, 0.5, 0.1713], ["Pd", "1a", 0, 0, 0]], "relaxed_in": "r²SCAN", "starting_structure": "a calculated one from the Alexandria database"}, "values": {"mean_charges_e": {"Ti": 1.45, "Ni": -0.28, "Pd": -0.39}, "charges_of_unlike_sites_e": {"Ni1": 0.12, "Ni2": -0.47, "Ni3": -0.44, "Ni4": -0.2}, "mean_basin_volumes_Å3": {"Ti": 8.8, "Ni": 11.8, "Pd": 14.7}}, "ground_state": {"method": "r²SCAN", "program": "our DFT code", "energy_above_hull_meV_per_atom": 69, "magnetic_order": "ferromagnetic", "kind_of_order_is_decided_in_this_method": false}, "notes_on_the_results": {"notes": ["The remaining notes are on the crystal's structure and ground state.", "The magnetic order is undecided, since the lowest states are too close to rank with confidence."]}, "run_times": {"this_property": ["Our DFT code, r²SCAN single point with Bader charges (12 atoms, 800 k-points, spin-polarised): 84 s on 16 vCPUs (Intel Xeon)."]}}